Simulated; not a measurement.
{"formula": "La2CuAu3Si4", "space_group": "P-4m2", "property": "orbital make-up of the electronic states", "method": {"name": "r²SCAN, with Löwdin's projections of the states", "program": "our DFT code", "known_error": "In our tests on 61 crystals, our DFT code and VASP agreed within 0.05 eV on a centre and 1 point on a share nine times in ten, but another choice of orbitals often changes a share by 10 to 60% of itself, and typically moves a centre by 0.1 eV, or by 0.3 for an early metal's d and 0.7 for a metal's p."}, "notes": ["Our DFT code projects the states on free atoms' orbitals, made orthogonal by Löwdin's method, and our own script averages over energy, so counts and shares are approximate.", "A shell's centre is the mean energy of the middle 80% of its filled states, over all its element's atoms, and its marks are the means around their 10% and 90% points. Its count includes its share of the bonds, so a formally empty shell has one too.", "Energies are from the Fermi level, and states are counted down to −12 eV, or −17 for La 5d and Si 3p. A shell may have gaps between its marks, so its centre is a mean and needn't be a level. Weight in a distant band can pull a mark far out, and the centre too.", "Densities of states are of both spins, and are converged to about 5%, except beside narrow peaks and in dips. Those at the Fermi level are averaged over about 0.1 eV, so beside a steep edge they take in its tail.", "The rest of the states lies in shells that aren't named, such as most elements' outer s, or in no orbital, as between the atoms. Most metals' empty p shells aren't projected on, so their neighbours' counts and shares take in part of that weight.", "The d shell of La is wide enough to take in part of the neighbours' states, so its weight in the filled states and at the Fermi level can be too high.", "The f shell of La is empty in the free atom, so its count is mixed in from other states, and its weight in the filled states and at the Fermi level depends much on the projection.", "These states are calculated without spin–orbit coupling, which would split Au 5d."], "structure": {"cell": {"a": 4.339, "c": 10.174}, "sites": [["La", "2g", 0, 0.5, 0.246], ["Cu", "1a", 0, 0, 0], ["Au", "1b", 0.5, 0.5, 0], ["Au", "2g", 0, 0.5, 0.6266], ["Si", "1c", 0.5, 0.5, 0.5], ["Si", "1d", 0, 0, 0.5], ["Si", "2g", 0, 0.5, 0.8733]], "relaxed_in": "r²SCAN", "starting_structure": "a calculated one from the Alexandria database"}, "values": {"filled_shells": {"La 5d": {"electrons_per_atom": 2.3, "centre_eV": -2.86, "lower_mark_eV": -8.1, "upper_mark_eV": -0.4}, "La 4f": {"electrons_per_atom": 0.2, "centre_eV": -1.99, "lower_mark_eV": -6.3, "upper_mark_eV": -0.2}, "Cu 3d": {"electrons_per_atom": 9.7, "centre_eV": -3.24, "lower_mark_eV": -3.9, "upper_mark_eV": -2.2}, "Au 5d": {"electrons_per_atom": 9.5, "centre_eV": -5.96, "lower_mark_eV": -7.4, "upper_mark_eV": -3.9}, "Si 3p": {"electrons_per_atom": 3.0, "centre_eV": -3.58, "lower_mark_eV": -7.3, "upper_mark_eV": -0.8}}, "states_at_the_fermi_level_per_eV_per_atom": 0.35, "mean_states_per_eV_per_atom_in_ranges_from_the_fermi_level": {"−1.5 to 0 eV": 0.44, "−0.3 to 0 eV": 0.39, "0 to 0.3 eV": 0.28, "0 to 1.5 eV": 0.29}, "shares_at_the_fermi_level_percent": {"Si 3p": 36, "La 5d": 28, "Au 5d": 10, "La 4f": 5, "Cu 3d": 4, "the rest": 17}, "states_at_the_fermi_level_per_eV_per_atom_of_its_element": {"La 5d": 0.49, "La 4f": 0.092, "Cu 3d": 0.13, "Au 5d": 0.12, "Si 3p": 0.32}}, "ground_state": {"method": "r²SCAN", "program": "our DFT code", "energy_above_hull_meV_per_atom": 43, "magnetic_order": "none"}, "notes_on_the_results": {"notes": ["Within 1.5 eV of the Fermi level the density of states, per eV and atom and averaged over about 0.1 eV, is highest (0.57) at the lower end of that range. Within 1.5 eV of the Fermi level it is lowest (0.21) at +0.60 eV."]}, "run_times": {"this_property": ["Our DFT code, r²SCAN single point with density of states (10 atoms, 256 k-points, 1,575-point k-mesh for the density of states): 35 s on 16 vCPUs (AMD EPYC)."]}}